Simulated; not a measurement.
{"formula": "Ca3InGa2", "space_group": "P4/mmm", "property": "electric field gradients and quadrupole couplings", "method": {"name": "r²SCAN", "program": "dft", "known_error": "In our tests on 74 crystals, 83 quadrupole couplings of various elements lay typically 10% from the measured ones, and within 25% four times in five, though small ones can be far off."}, "notes": ["The gradients are for atoms at rest. Vzz is the tensor's principal value of largest size. A coupling is the size of eQVzz/h, for the isotope's tabulated quadrupole moment Q (Stone, IAEA, INDC(NDS)-0833, 2021). A site's number counts its element's sites in the structure's order.", "Spin–orbit coupling is left out, which can move the gradients at and beside In. In our tests it moved some heavy elements' by next to nothing, and Bi's in Bi₂Se₃ by over half."], "caution": "Some of these results are doubtful; see the notes after them.", "values": {"sites": {"Ca1": {"Vzz_1e21_V_per_m2": 0.31, "asymmetry": 0.0, "isotope": "43Ca", "quadrupole_coupling_size_MHz": 0.304, "highest_NQR_line_MHz": 0.065}, "Ca2": {"Vzz_1e21_V_per_m2": 0.02}, "In": {"Vzz_1e21_V_per_m2": -1.56, "asymmetry": 0.0, "isotope": "115In", "quadrupole_coupling_size_MHz": 29.1, "highest_NQR_line_MHz": 4.86}, "Ga": {"Vzz_1e21_V_per_m2": 0.55, "asymmetry": 0.0, "Vzz_axis": "along c (towards a neighbouring Ga)", "isotope": "69Ga", "quadrupole_coupling_size_MHz": 2.27, "highest_NQR_line_MHz": 1.14}}}, "structure": {"cell": {"a": 3.706, "c": 11.167}, "sites": [["Ca", "1a", 0, 0, 0], ["Ca", "2g", 0, 0, 0.3187], ["In", "1d", 0.5, 0.5, 0.5], ["Ga", "2h", 0.5, 0.5, 0.1582]], "relaxed_in": "r²SCAN", "starting_structure": "a calculated one from the Alexandria database"}, "ground_state": {"method": "r²SCAN", "program": "dft", "energy_above_hull_meV_per_atom": 42, "magnetic_order": "none"}, "notes_on_the_results": {"notes": ["At Ga, a coarser mesh of k-points changes the gradient by 25%.", "By Löwdin's projections, Ga's p orbital along the axis of Vzz holds 0.76 electrons, and the two across it 0.78 each on average. These counts move charge from anions to cations, so they compare only between sites with like neighbours, and to about 0.03 electron. In our tests an imbalance of under 0.2 electron followed the gradient poorly.", "At Ca1, Ca2 and In, a coarser mesh of k-points may change the gradient by up to a quarter, or by 0.04 × 10²¹ V/m² where it is small.", "At Ca2 the asymmetry comes out as 0.00, and 43Ca's coupling and highest NQR line as 0.023 and 0.005 MHz. Only Vzz is given as a value, and it shows only that the gradient is near zero, since in a metal so small a one may be mostly the k-mesh's noise."]}, "run_times": {"this_property": ["r²SCAN single point with electric field gradients (6 atoms, 2,420 k-points): 10 s on 16 vCPUs (Intel Xeon).", "r²SCAN single point with electric field gradients (6 atoms, 1,152 k-points): 11 s on 4 vCPUs (AMD EPYC).", "r²SCAN single point (6 atoms, 588 k-points): 9 s on 4 vCPUs (AMD EPYC).", "Together these used 4.0 vCPU-minutes."]}}